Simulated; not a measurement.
{"formula": "Cr5Al8", "space_group": "R3m", "property": "magnetocrystalline anisotropy and orbital moments", "method": {"name": "r²SCAN with spin–orbit coupling, in the projected form, by second variation, summed by tetrahedra, without the spins' canting", "program": "dft", "known_error": "On 20 ferromagnetic metals in our tests, given their measured structures and orders, it had the measured easy direction for 16 and the anisotropy constant within a factor of two for 10, but another order can reverse its sign. r²SCAN has no unique form for spins that can tilt. On 60 random magnets with small cells, in the DFT code but with smearing, older PAW data and coarser k-meshes, the spin–orbit part in its multicollinear form, which we trust less, differed from the projected form's by a median of 21%, and had the other sign for 6."}, "notes": ["The anisotropy is for 0 K, and includes the dipolar energy. We haven't tested the orbital moments against measurements.", "The remaining notes are on the crystal's structure and ground state.", "r²SCAN puts the magnetic metals Cr, Fe and Co too low in energy beside many of their compounds, so one that has been made can seem unstable, most of all where that element is among its competing phases.", "r²SCAN can give a metal moments that are too large, or that the real one lacks, and can choose the wrong order.", "r²SCAN's large moments on Cr made several metals' volumes over 5% too large in our tests."], "caution": "Some of these results are doubtful; see the notes after them.", "values": {"anisotropy_constant_MJ_per_m3": -0.016, "anisotropy_energy_meV_per_magnetic_atom": -0.0039, "easy_plane_at_right_angles_to": "c", "direction_is_clear_of_the_k_point_error": false, "spin_magnetisation_T": 0.11, "orbital_moments_μB": {"spins along c": {"Cr1": -0.01, "Cr2": -0.008, "Cr3": -0.007, "Cr4": -0.009}, "spins along a": {"Cr1": -0.011, "Cr2": -0.008, "Cr3": -0.008, "Cr4": -0.006}}}, "structure": {"cell": {"a": 13, "c": 7.945}, "sites": [["Cr", "3a", 0, 0, 0], ["Cr", "9b", 0.074, 0.926, 0.7441], ["Cr", "9b", 0.1172, 0.8828, 0.0646], ["Cr", "9b", 0.2186, 0.7814, 0.5845], ["Al", "3a", 0, 0, 0.4977], ["Al", "9b", 0.1169, 0.8831, 0.4292], ["Al", "9b", 0.2157, 0.7843, 0.244], ["Al", "9b", 0.2527, 0.7473, 0.9033], ["Al", "18c", 0.0074, 0.3786, 0.4702]], "relaxed_in": "r²SCAN", "starting_structure": "a measured one from the Crystallography Open Database"}, "ground_state": {"method": "r²SCAN", "program": "dft", "energy_above_hull_meV_per_atom": 165, "magnetic_order": "ferrimagnetic"}, "notes_on_the_results": {"notes": ["In the calculated order, spins are parallel out to 2.63 Å, and opposed in all of the Cr2–Cr4 pairs at 2.65 Å and in all of the Cr1–Cr4 pairs at 2.66 Å. An element's sites are numbered as they come in the structure. The real crystal's pattern can be another.", "Spin–orbit coupling is added to the collinear state by second variation. In r²SCAN the spin moments within atomic spheres are Cr1 −2.84, Cr2 −2.71, Cr3 2.87, Cr4 2.41, Al1 0.04, Al2 −0.04, Al4 −0.09, Al5 −0.09 μB.", "The spins come out lying in the plane at right angles to c. Along c they cost 0.0039 meV per magnetic atom more, so K = −0.0160 MJ/m³, to within about 0.0114 from the k-points and how they are summed. K is too near its error, so which direction is easier isn't settled.", "In meV per magnetic atom, the energy along a less that along c is made of −0.0050 from spin–orbit coupling in second variation with smearing, +0.0000 from removing the smearing and +0.0011 from the dipolar fields between the atoms (without a sample's shape). Half the change in each element's spin–orbit energy is Cr −0.0053, Al +0.0005. That splits what two elements cause together equally between them, and would add up to the first part if second order were exact.", "Orbital moments are means over a site's atoms, projected on orthogonalised (Löwdin) atomic orbitals, in second variation, and positive where parallel to the atom's spin.", "The anisotropy field 2|K|/M would be 0.356 T, but no field, magnetic hardness or energy product is given as a value, since K's sign isn't settled.", "The dipolar part is summed over the spin density of the run without spin–orbit coupling. It leaves out each atom's field on itself, taking an atom to be all the points that lie nearest to it. With touching spheres as the atoms, it would be +0.0017 meV per magnetic atom, in place of +0.0011.", "In its projected form, r²SCAN sees the spin density only along the direction that is being tested, so a tilt of the spins away from that direction has no exchange field. Symmetry lets the spins cant when they lie along some of these directions. The projected form leaves out the energy of that canting, which can exceed the whole anisotropy, and reverse its sign.", "The finest k-mesh has 1,000 points. The directions' energies are summed on it by tetrahedra, which have no smearing but converge more slowly with the k-mesh. The density, the spin and orbital moments and the elements' shares have a Gaussian smearing of 0.1 eV. The PAW data and the cutoff, of 528 eV, are the defaults of the DFT code."]}, "run_times": {"this_property": ["r²SCAN single point (26 atoms, 5×5×5 k-mesh, spin-polarised): 37 s on 8 vCPUs (Intel Xeon).", "NumPy and SciPy, dipolar sum over the spin density: 21 s on 8 vCPUs (Intel Xeon).", "r²SCAN single point with force-theorem magnetic anisotropy, continued from the converged state (26 atoms, 5×5×5 k-mesh, 10×10×10 k-mesh for the non-self-consistent bands, spin-polarised): 6.1 min on 8 vCPUs (Intel Xeon).", "Together these used 56 vCPU-minutes."]}}